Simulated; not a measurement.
{"formula": "Zn3MnSe4", "space_group": "I-42m", "property": "band gap", "method": {"name": "HSE06, without phonons or spin–orbit coupling", "program": "dft", "known_error": "In our tests on eight chalcogenides of divalent manganese, HSE06 missed the measured gap by 0.3 eV on average, and was about 1 eV too narrow in the one oxide."}, "notes": ["Whether the gap is direct is judged in the zone of the magnetic cell, which is twice as large as the crystal's primitive cell and folds its bands.", "The remaining notes are on the crystal's structure and ground state.", "r²SCAN can choose the wrong magnetic order, or give one to a crystal that really has none."], "values": {"band_gap_eV": 2.49, "gap_type": "direct", "least_direct_gap_eV": 2.49}, "structure": {"cell": {"a": 5.72, "c": 11.429}, "sites": [["Zn", "2a", 0, 0, 0], ["Zn", "4d", 0, 0.5, 0.25], ["Mn", "2b", 0, 0, 0.5], ["Se", "8i", 0.2444, 0.2444, 0.1273]], "relaxed_in": "r²SCAN", "starting_structure": "a guess, made by putting other elements into another crystal's structure, and relaxing or resizing it with learned potentials"}, "ground_state": {"method": "r²SCAN", "program": "dft", "energy_above_hull_meV_per_atom": 12, "band_gap_eV": 1.86, "magnetic_order": "antiferromagnetic"}, "run_times": {"this_property": ["HSE06 single point with band energies (16 atoms, 25 k-points, bands at 4 k-points, spin-polarised): 1.8 min on 16 vCPUs (AMD EPYC)."]}}